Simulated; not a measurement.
{"formula": "Yb2CoOsO6", "space_group": "P-1", "property": "electric field gradients and quadrupole couplings", "method": {"name": "r²SCAN+U (U = 2.3 eV on Co)", "program": "dft", "known_error": "These runs use the DFT code's usual PAW data, as the ground state did."}, "notes": ["The gradients are for atoms at rest. Vzz is the tensor's principal value of largest size. A coupling is the size of eQVzz/h, for the isotope's tabulated quadrupole moment Q (Stone, IAEA, INDC(NDS)-0833, 2021). A site's number counts its element's sites in the structure's order.", "Spin–orbit coupling is left out, which can move the gradients at and beside Yb and Os. In our tests it moved some heavy elements' by next to nothing, and Bi's in Bi₂Se₃ by over half.", "We haven't compared a gradient at Os with measurement, so the known error doesn't cover it.", "The gradients are those of the magnetic state, whose order, uneven filling of the orbitals or slight distortion can give a site a gradient or an asymmetry that the structure's symmetry forbids. Where it makes a site's atoms differ, the largest is given. An NQR line leaves out the hyperfine field of that order, which would split it.", "The gradient at Os depends on how its open d shell is filled, which spin–orbit coupling, left out here, can change. In our tests on four salts of Fe with nearly degenerate d orbitals, the splittings were mostly 1.6 to 3 times too large.", "The remaining notes are on the crystal's structure and ground state.", "The crystal's structure is within 0.1 Å of space group C2/m.", "r²SCAN binds trivalent Yb too weakly, by about 0.6 eV for each Yb atom beyond its usual error, and divalent YbCl₂ by 0.4, in our tests against measurement. It also puts Yb's filled 4f levels too high, which narrows the gap of a compound of divalent Yb or closes it.", "The magnetic orders were compared without spin–orbit coupling, which is strong on Os, and can change which is lowest.", "r²SCAN+U can choose the wrong magnetic order, or give one to a crystal that really has none.", "With a U, an order of the d orbitals can distort a crystal far more than it really does."], "caution": "Some of these results are doubtful; see the notes after them.", "values": {"sites": {"Yb": {"Vzz_1e21_V_per_m2": null}, "Co": {"Vzz_1e21_V_per_m2": 9.53, "asymmetry": 0.37, "isotope": "59Co", "quadrupole_coupling_size_MHz": 96.8, "highest_NQR_line_MHz": 20.5}, "Os": {"Vzz_1e21_V_per_m2": 4.78, "asymmetry": 0.79, "Vzz_axis": "at 35° to its shortest bond (to O)", "isotope": "189Os", "quadrupole_coupling_size_MHz": 99.4, "highest_NQR_line_MHz": 54.7}, "O1": {"Vzz_1e21_V_per_m2": 6.24, "asymmetry": 0.19, "isotope": "17O", "quadrupole_coupling_size_MHz": 3.86, "highest_NQR_line_MHz": 1.15}, "O2": {"Vzz_1e21_V_per_m2": 6.37, "asymmetry": 0.22, "isotope": "17O", "quadrupole_coupling_size_MHz": 3.94, "highest_NQR_line_MHz": 1.17}, "O3": {"Vzz_1e21_V_per_m2": 5.89, "asymmetry": 0.21, "isotope": "17O", "quadrupole_coupling_size_MHz": 3.64, "highest_NQR_line_MHz": 1.08}}}, "structure": {"cell": {"a": 5.441, "b": 5.449, "c": 5.472, "alpha": 119.25, "beta": 90.49, "gamma": 119.29}, "sites": [["Yb", "2i", 0.2509, 0.4969, 0.7211], ["Co", "1a", 0, 0, 0], ["Os", "1f", 0.5, 0, 0.5], ["O", "2i", 0.1842, 0.8639, 0.6728], ["O", "2i", 0.2655, 0.5263, 0.145], ["O", "2i", 0.3212, 0.1375, 0.323]], "relaxed_in": "r²SCAN+U (U = 2.3 eV on Co)", "starting_structure": "a calculated one from the Alexandria database"}, "ground_state": {"method": "r²SCAN+U", "program": "dft", "energy_above_hull_meV_per_atom": 54, "magnetic_order": "antiferromagnetic", "kind_of_order_is_decided_in_this_method": false}, "notes_on_the_results": {"notes": ["In 10²¹ V/m², Vzz comes out as −18.1 (asymmetry 0.62) at Yb. That isn't given as a value, since the f shell may be partly filled, and this calculation can't be relied on for which of its orbitals are filled.", "By Löwdin's projections in the DFT code, Os's d orbitals hold 5.79 electrons, and dxy + dx²−y² − (dxz + dyz)/2 − dz² is +0.03, with z along the axis of Vzz. These counts move charge from anions to cations, so they compare only between sites with like neighbours, and to about 0.03 electron. A positive imbalance makes Vzz more positive, but uneven p orbitals, which aren't counted, often outweigh it.", "At Co, O1, O2 and O3, a coarser mesh of k-points may change the gradient by up to a quarter, or by 0.04 × 10²¹ V/m² where it is small.", "The remaining notes are on the crystal's structure and ground state.", "The crystal's relaxation began in space group C2/m with 10 atoms in the primitive cell, and didn't keep that symmetry.", "The magnetic order is undecided, since the lowest states are too close to rank with confidence.", "The electrons with a U may settle in several states, and this is the lowest that a search found in this cell.", "The crystal comes out as a metal with its U, which suits insulators: a U favours moments, and an order of charges or orbitals that would open a gap can be missed."]}, "run_times": {"this_property": ["r²SCAN+U single point with electric field gradients (20 atoms, 810 k-points, spin-polarised): 2.6 min on 16 vCPUs (Intel Xeon).", "r²SCAN+U single point with electric field gradients on a coarser k-mesh as a check (20 atoms, 392 k-points, spin-polarised): 3.0 min on 16 vCPUs (Intel Xeon).", "r²SCAN+U single point, with its SCF unconverged (20 atoms, 500 k-points, spin-polarised): 20 min on 16 vCPUs (Intel Xeon).", "r²SCAN+U single point (20 atoms, 500 k-points, spin-polarised): 42 min on 32 vCPUs (Intel Xeon).", "Together these used 29 vCPU-hours."]}}